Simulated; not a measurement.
{"formula": "Y3ZrBi5", "space_group": "P6_3/mcm", "property": "relaxed structure and formation energy", "method": {"name": "r²SCAN+rVV10", "program": "dft"}, "notes": ["A learned potential took the relaxation's first steps, and DFT finished it. No distortion of lower symmetry was looked for, except any that an order of spins or orbitals brings, so the crystal may be unstable against one.", "The hull is built from a list of measured and predicted phases of these elements, in the same method. Most of those were relaxed by a learned potential and then loosely by DFT, which in a few left the potential's cell as it was.", "In our tests the cohesive energies of 22 transition metals missed by 0.4 eV per atom on average, and a compound carries its elements' errors in proportion.", "Without spin–orbit coupling, which lowers free atoms of Tl, Pb, Bi and Po, the cohesive energy is too high.", "The states at the Fermi level are averaged over about 0.1 eV.", "A label such as Bi1 counts that element's sites, in the structure's order.", "The formation energy is relative to hcp Y (ferromagnetic in r²SCAN+rVV10, unlike the real metal; the moments lower that metal by about 40 meV per Y atom), ω-Zr (lower in r²SCAN+rVV10 than its usual form) and rhombohedral Bi.", "Our list of phases has no other structure of this formula, so none was compared."], "structure": {"cell": {"a": 9.51, "c": 6.379}, "sites": [["Y", "6g", 0.3804, 0, 0.25], ["Zr", "2b", 0, 0, 0], ["Bi", "4d", "1/3", "2/3", 0], ["Bi", "6g", 0.7301, 0, 0.25]], "relaxed_in": "r²SCAN+rVV10", "before_relaxation": {"source": "a guess, made by putting other elements into another crystal's structure, and relaxing or resizing it with learned potentials", "space_group": "P6_3/mcm", "cell": {"a": 9.597, "c": 6.427}, "sites": [["Y", "6g", 0.3839, 0, 0.25], ["Zr", "2b", 0, 0, 0], ["Bi", "4d", "1/3", "2/3", 0], ["Bi", "6g", 0.7327, 0, 0.25]]}}, "values": {"formation_energy_eV_per_atom": -0.819, "energy_above_hull_meV_per_atom": 70, "cohesive_energy_eV_per_atom": 4.35, "band_gap_eV": 0.0, "states_at_fermi_level_per_eV_per_atom": 0.38, "unenhanced_sommerfeld_coefficient_mJ_per_K2_per_mol_of_atoms": 0.9, "density_g_per_cm3": 9.32, "volume_Å3_per_atom": 27.76, "magnetic_order": "none", "formation_energy_with_spin_orbit_eV_per_atom": -0.811, "band_gap_with_spin_orbit_eV": 0.0, "states_at_fermi_level_with_spin_orbit_per_eV_per_atom": 0.3, "dimensions_of_bonding": 3, "is_polar": false, "nearest_neighbours_Å": {"Zr–Bi": 3.02, "Bi–Bi": 3.19, "Y–Bi": 3.22}, "neighbours": {"Y": "9 Bi at 3.22 to 3.37 Å", "Zr": "6 Bi at 3.02 Å and 2 Zr at 3.19 Å", "Bi1": "2 Bi at 3.19 Å and 6 Y at 3.37 Å", "Bi2": "2 Zr at 3.02 Å and 5 Y (2 at 3.22, 1 at 3.33 and 2 at 3.36 Å)"}, "shortest_distances_of_other_pairs_Å": {"Y–Y": 3.92, "Y–Zr": 3.95}, "lowest_mixture_of_other_formulas": [{"formula": "YBi", "space_group": "Fm-3m", "share_of_atoms": 0.667, "formation_energy_eV_per_atom": -1.141, "structure_is_from": "the Materials Project"}, {"formula": "ZrBi2", "space_group": "Pnnm", "share_of_atoms": 0.333, "formation_energy_eV_per_atom": -0.387, "structure_is_from": "the Materials Project"}], "energy_above_that_mixture_meV_per_atom": 70}, "notes_on_the_results": {"notes": ["The values with spin–orbit coupling rest on a further run, with no atom moved. All the others leave it out. The coupling's change in the states at the Fermi level is only rough, above all near a band's edge, since its tetrahedra aren't corrected for the bands' curvature.", "The relaxed crystal is itself among the listed phases, one built by analogy with a form of La₃ZrBi₅.", "No lower state came from starting with parallel spins."], "on_the_method": {"known_error": "On compounds with a large volume per atom in our tests, it missed measured formation enthalpies by 0.06 eV per atom and volumes by 1.7% on average. Its competing phases and elements may have used any of our builds. Put on one zero, their energies agreed within 0.13 meV per atom in nine of ten, but about one magnetic run in fifty ended in another state."}}, "run_times": {"relaxation_and_ground_state": ["The learned potential PET-MAD, first guess at the structure, which DFT may not use (18 atoms): 10 s on 4 vCPUs (AMD EPYC).", "r²SCAN+rVV10 single point, 2 runs (18 atoms): 19 s (96 k-points, light settings) and 42 s (36 k-points, spin-polarised) on 4 vCPUs (Intel Xeon).", "r²SCAN+rVV10 single point, 3 runs (18 atoms): from 11 s (96 k-points, spin-polarised, light settings) to 18 s (216 k-points) on 16 vCPUs, summing to 40 s.", "r²SCAN+rVV10 relaxation, 2 runs (18 atoms): 14 s (96 k-points, 6 steps) and 18 s (216 k-points, 4 steps) on 16 vCPUs (AMD EPYC).", "r²SCAN+rVV10 single point with band energies (18 atoms, 96 k-points, bands at 72 k-points): 18 s on 16 vCPUs (AMD EPYC).", "r²SCAN+rVV10 single point with density of states (18 atoms, 45 k-points, 360-point k-mesh for the density of states): 8 s on 16 vCPUs (AMD EPYC).", "r²SCAN+rVV10+SOC single point with density of states (18 atoms, 45 k-points, 360-point k-mesh for the density of states): 37 s on 16 vCPUs (AMD EPYC).", "Together these used 41 vCPU-minutes."]}}